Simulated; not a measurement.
{"formula": "ZnInGaO4", "space_group": "Cmcm", "property": "orbital make-up of the electronic states", "method": {"name": "r²SCAN, with Löwdin's projections of the states", "program": "our DFT code", "known_error": "In our tests on 61 crystals, our DFT code and VASP agreed within 0.05 eV on a centre and 1 point on a share nine times in ten, but another choice of orbitals often changes a share by 10 to 60% of itself, and typically moves a centre by 0.1 eV, or by 0.3 for an early metal's d and 0.7 for a metal's p."}, "notes": ["Our DFT code projects the states on free atoms' orbitals, made orthogonal by Löwdin's method, and our own script averages over energy, so counts and shares are approximate.", "A shell's centre is the mean energy of the middle 80% of its filled states, over all its element's atoms, and its marks are the means around their 10% and 90% points. Its count includes its share of the bonds, so a formally empty shell has one too.", "What a shell has below the lowest energy that is counted, as in the 2s bands of N, O and F, is left out, so its count can be short.", "In our tests against measurement (in arXiv:1505.05245 and arXiv:2007.11150), r²SCAN put the d states of Zn and Cd 1.6 to 3.2 eV too high.", "Energies are from the valence-band top, and states are counted down to −12 eV, or −17 for Zn 3d, In 5s and Ga 4s. A shell may have gaps between its marks, so its centre is a mean and needn't be a level. Weight in a distant band can pull a mark far out, and the centre too.", "The shares of the highest filled and the lowest empty state are means over any states that are degenerate with them. Those within 0.3 eV can differ, since a flatter band nearby can outweigh that state.", "These states are calculated without spin–orbit coupling, which would split In 5p.", "The remaining notes are on the crystal's structure and ground state.", "The gap of an oxide of Zn, Cd, In or tetravalent Sn in r²SCAN is often half the real one."], "caution": "Some of these results are doubtful; see the notes after them.", "values": {"filled_shells": {"Zn 3d": {"electrons_per_atom": 9.9, "centre_eV": -4.63, "lower_mark_eV": -5.6, "upper_mark_eV": -2.3}, "In 5s": {"electrons_per_atom": 0.5, "centre_eV": -5.24, "lower_mark_eV": -6.6, "upper_mark_eV": -3.2}, "In 5p": {"electrons_per_atom": 0.7, "centre_eV": -3.62, "lower_mark_eV": -5.8, "upper_mark_eV": -1.9}, "Ga 4s": {"electrons_per_atom": 0.5, "centre_eV": -5.8, "lower_mark_eV": -7.0, "upper_mark_eV": -3.6}, "Ga 4p": {"electrons_per_atom": 0.8, "centre_eV": -3.7, "lower_mark_eV": -5.6, "upper_mark_eV": -1.8}, "O 2p": {"electrons_per_atom": 5.0, "centre_eV": -2.64, "lower_mark_eV": -5.6, "upper_mark_eV": -0.7}}, "shares_within_0.3_eV_of_the_valence_band_top_percent": {"O 2p": 96, "Zn 3d": 2, "the rest": 1}, "shares_within_0.3_eV_of_the_conduction_band_bottom_percent": {"In 5s": 26, "Ga 4s": 16, "O 2p": 6, "In 5p": 1, "Ga 4p": 1, "the rest": 50}, "shares_of_the_highest_filled_state_percent": {"O 2p": 96, "Zn 3d": 2, "the rest": 1}, "shares_of_the_lowest_empty_state_percent": {"In 5s": 28, "Ga 4s": 17, "the rest": 54}}, "structure": {"cell": {"a": 5.797, "b": 8.96, "c": 6.419}, "sites": [["Zn", "4c", 0, 0.3383, 0.25], ["In", "4a", 0, 0, 0], ["Ga", "4c", 0, 0.6536, 0.25], ["O", "8f", 0, 0.2367, 0.5119], ["O", "8g", 0.2389, 0.5086, 0.25]], "relaxed_in": "r²SCAN", "starting_structure": "a calculated one from the Alexandria database"}, "ground_state": {"method": "r²SCAN", "program": "our DFT code", "energy_above_hull_meV_per_atom": 62, "magnetic_order": "none"}, "notes_on_the_results": {"notes": ["The rest of the states lies in shells that aren't named, such as most elements' outer s, or in no orbital, as between the atoms. At the conduction-band bottom it is so large that the named shells are a poor description. Most metals' empty p shells aren't projected on, so their neighbours' counts and shares take in part of that weight.", "The remaining notes are on the crystal's structure and ground state.", "Another structure of this formula, one from the Materials Project in space group R3m, lies 40 meV per atom below the crystal."]}, "run_times": {"this_property": ["Our DFT code, r²SCAN single point with density of states (14 atoms, 100 k-points, 1,296-point k-mesh for the density of states): 15 s on 16 vCPUs (AMD EPYC)."]}}